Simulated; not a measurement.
{"material": "amorphous In₆₀Sn₂₄Si₁₆ oxide", "family": "amorphous oxide semiconductors", "design": {"base": "In", "second": "Sn", "second_percent": 24, "third": "Si", "third_percent": 16, "fourth": null, "fourth_percent": 0}, "nominal_atomic_percent": {"In": 22.22, "O": 62.96, "Si": 5.93, "Sn": 8.89}, "method": "One cell of this glass, which learned potentials quenched from the melt and DFT then relaxed. One cell's values scatter about the glass's. Springs kept the hot anions from pairing. So fast a quench leaves more disorder than a real glass has, and the composition may really crystallise or unmix. VASP then calculated the cells in r²SCAN+rVV10 at one k-point, without spin. A cell counts as relaxed if no force is over 0.15 eV/Å. A learned potential proposes how the ions follow a strain or a field, and directions in which it slides are pinned. That can leave one cell's modulus a fifth too high. The moduli are Voigt's averages, an upper bound. Neighbours are counted within 1.32 times the cation's usual distance to its three nearest anions, and their means are over the cations. The mean bond length averages each kind of bond's median. The formation energy is from the elements' crystals and molecules, whose runs had their own cutoff and k-meshes, with no correction. The electrons' responses are plain r²SCAN's. ε∞ is from our DFT code, by perturbation theory on a 3×3×3 mesh, with the cells as VASP had relaxed them. The ions' part of κ is VASP's, with Born charges from a finite field at one k-point. The spectrum is VASP's, of independent electrons on a 3×3×3 mesh, with the empty bands raised by HSE06's shift. Tauc's line is fitted where α is 30,000 to 200,000 per cm, and no gap is given where it ends well below the cells' lowest transitions. The index is at 633 nm, from our DFT code's ε∞, with that spectrum's dispersion.", "check_against_measurements": {"summary": "Against measurements on dense films and bulk glasses of oxides and oxynitrides, this method's mean error, and its root-mean-square error in a change, were: density 1% low and 5% (45 cases); Young's modulus 18% low and 21% (29 cases); index 1% high and 3% (34 cases); dielectric constant κ 3% low and 37% (76 cases); Tauc gap 13% low and 23% (31 cases, and 1 with no value). Over amorphous materials of all sorts, they were 1% high and 2% for 50 bond lengths, and 1% high and 13% for 53 coordination numbers. No formation energy or thermal conductivity was compared. Those cases had ε∞ from VASP's finite field at one k-point, so the index and κ with our DFT code's ε∞ haven't been compared with measurements.", "properties": {"density": {"bar": "met", "least_change_taken_as_resolved": "12%"}, "Young's modulus": {"bar": "missed, with an error in a change of 21% (23% among films), against a bar of 11% and 64% for predicting no change", "least_change_taken_as_resolved": "26%"}, "refractive index": {"bar": "missed, with an error in a change of 4.1% among films, against a bar of 3.5% and 19% for predicting no change", "least_change_taken_as_resolved": "7%"}, "dielectric constant κ": {"bar": "missed, with an error in a change of 37% (45% among films), against a bar of 15% and 90% for predicting no change", "least_change_taken_as_resolved": "57%"}, "mean bond length": {"bar": "missed, with an error in a change of 2.7% among films, against a bar of 2% and 22% for predicting no change", "least_change_taken_as_resolved": "4%"}, "mean coordination number": {"bar": "missed, with an error in a change of 13% (15% among films), against a bar of 10% and 69% for predicting no change", "least_change_taken_as_resolved": "17%"}}}, "atoms_in_the_cell": {"In": 22, "O": 63, "Si": 6, "Sn": 9}, "density_g_per_cm3": 6.075, "youngs_modulus_gpa": 102.606, "mean_coordination": 5.378, "mean_bond_length_angstrom": 2.059, "formation_energy_ev_per_atom": -1.965, "static_dielectric_constant": 13.224, "refractive_index": 2.041, "bulk_modulus_gpa": 94.958, "shear_modulus_gpa": 38.869, "electronic_dielectric_constant": 3.983, "hse06_gap_between_levels_at_gamma_ev": 2.661, "failures": [], "structure_from_the_learned_potential": {"cubic_cell_side_angstrom": 10.922, "positions_angstrom": {"In": [[0.971, 10.5, 3.395], [1.688, 2.999, 1.317], [1.386, 5.858, 3.983], [6.512, 8.287, 2.773], [8.782, 10.735, 4.311], [4.796, 8.058, 8.004], [9.278, 7.607, 4.084], [8.729, 8.629, 7.669], [8.232, 5.148, 6.614], [8.978, 3.983, 9.921], [9.354, 9.388, 0.658], [3.605, 10.816, 9.506], [0.478, 6.379, 0.903], [6.157, 5.63, 9.78], [4.525, 2.416, 7.96], [9.199, 1.013, 8.553], [2.673, 8.865, 5.862], [3.988, 0.173, 4.065], [1.27, 8.391, 9.338], [3.042, 8.592, 1.555], [4.054, 5.61, 1.928], [8.807, 4.93, 2.358]], "O": [[9.2, 2.823, 3.0], [4.869, 1.865, 9.9], [2.604, 7.386, 10.66], [3.054, 3.832, 2.581], [10.754, 8.33, 7.844], [1.706, 1.676, 10.58], [7.97, 5.426, 8.657], [0.727, 3.809, 3.864], [5.886, 1.36, 1.437], [10.677, 7.979, 10.804], [8.555, 2.224, 0.554], [5.379, 3.805, 6.707], [1.626, 10.323, 9.929], [2.912, 1.123, 7.995], [5.972, 7.68, 9.911], [1.195, 7.307, 5.451], [5.989, 1.207, 7.01], [6.52, 5.822, 5.589], [9.193, 7.087, 6.227], [8.147, 9.26, 9.661], [6.615, 3.669, 3.863], [2.222, 6.665, 2.28], [10.148, 0.109, 10.405], [2.262, 1.299, 3.297], [2.744, 9.352, 3.559], [2.795, 3.753, 8.556], [5.514, 10.028, 9.077], [4.519, 5.92, 8.293], [4.366, 2.089, 4.839], [10.449, 4.653, 6.629], [1.487, 2.356, 6.146], [4.134, 7.401, 6.071], [6.963, 0.675, 4.672], [7.03, 4.258, 0.143], [4.41, 5.058, 10.873], [4.536, 10.029, 5.747], [2.687, 4.773, 5.434], [10.444, 2.827, 8.997], [6.674, 8.528, 7.218], [7.093, 6.09, 2.875], [5.408, 10.17, 2.843], [9.776, 5.004, 0.598], [0.995, 10.145, 1.364], [7.509, 8.957, 4.575], [1.439, 6.317, 8.483], [3.973, 10.398, 0.68], [8.481, 8.223, 2.095], [1.549, 10.634, 5.545], [2.97, 9.014, 8.056], [8.959, 5.091, 4.455], [1.553, 4.718, 0.119], [10.341, 9.413, 4.201], [8.292, 3.024, 6.111], [4.857, 7.561, 1.819], [6.569, 9.831, 0.589], [4.761, 5.538, 3.934], [10.371, 1.271, 5.042], [0.089, 1.636, 1.448], [10.533, 6.391, 2.874], [9.018, 0.2, 2.237], [8.467, 10.612, 6.959], [0.193, 0.748, 7.647], [7.694, 2.334, 9.075]], "Si": [[6.555, 9.186, 9.997], [0.763, 0.309, 0.11], [5.426, 10.755, 1.344], [6.358, 5.244, 4.05], [9.407, 1.717, 1.808], [0.685, 0.929, 6.115]], "Sn": [[6.591, 2.321, 10.784], [9.956, 3.374, 4.921], [6.393, 2.452, 5.437], [1.389, 2.334, 8.565], [6.461, 10.281, 6.234], [4.436, 5.493, 6.123], [2.59, 2.992, 4.44], [0.172, 6.524, 6.964], [2.854, 5.479, 9.656]]}}, "structure_relaxed_by_dft": {"cubic_cell_side_angstrom": 10.925, "positions_angstrom": {"In": [[0.964, 10.505, 3.398], [1.676, 3.011, 1.322], [1.385, 5.855, 3.979], [6.522, 8.283, 2.768], [8.786, 10.727, 4.345], [4.791, 8.064, 8.012], [9.28, 7.606, 4.065], [8.725, 8.633, 7.64], [8.235, 5.153, 6.613], [8.984, 3.979, 9.914], [9.369, 9.396, 0.648], [3.599, 10.825, 9.516], [0.461, 6.369, 0.903], [6.164, 5.638, 9.796], [4.536, 2.432, 7.976], [9.196, 0.999, 8.558], [2.673, 8.867, 5.855], [3.996, 0.173, 4.047], [1.27, 8.399, 9.334], [3.038, 8.584, 1.554], [4.058, 5.605, 1.934], [8.785, 4.904, 2.349]], "O": [[9.212, 2.818, 3.011], [4.884, 1.872, 9.912], [2.638, 7.402, 10.638], [3.051, 3.829, 2.586], [10.748, 8.335, 7.847], [1.704, 1.687, 10.583], [7.97, 5.425, 8.66], [0.726, 3.8, 3.872], [5.852, 1.379, 1.455], [10.681, 7.972, 10.8], [8.539, 2.203, 0.582], [5.377, 3.81, 6.704], [1.624, 10.328, 9.938], [2.922, 1.134, 8.009], [6.022, 7.691, 9.913], [1.207, 7.297, 5.457], [5.992, 1.213, 7.024], [6.518, 5.821, 5.595], [9.193, 7.084, 6.224], [8.163, 9.313, 9.627], [6.626, 3.668, 3.862], [2.222, 6.661, 2.271], [10.145, 0.122, 10.41], [2.255, 1.297, 3.309], [2.742, 9.353, 3.554], [2.803, 3.766, 8.561], [5.5, 10.025, 9.065], [4.531, 5.925, 8.301], [4.372, 2.09, 4.834], [10.46, 4.651, 6.624], [1.483, 2.354, 6.158], [4.138, 7.409, 6.069], [6.954, 0.672, 4.666], [7.044, 4.268, 0.164], [4.422, 5.064, 10.88], [4.53, 10.044, 5.74], [2.682, 4.772, 5.448], [10.448, 2.835, 8.991], [6.666, 8.54, 7.212], [7.079, 6.086, 2.867], [5.416, 10.16, 2.835], [9.794, 4.966, 0.603], [0.98, 10.153, 1.365], [7.521, 8.941, 4.565], [1.427, 6.31, 8.492], [3.977, 10.387, 0.677], [8.48, 8.208, 2.06], [1.54, 10.629, 5.553], [2.956, 9.016, 8.045], [8.954, 5.089, 4.448], [1.566, 4.727, 0.126], [10.35, 9.402, 4.206], [8.292, 3.021, 6.117], [4.855, 7.559, 1.833], [6.586, 9.883, 0.561], [4.751, 5.517, 3.943], [10.37, 1.27, 5.048], [0.089, 1.639, 1.443], [10.534, 6.376, 2.875], [9.046, 0.183, 2.265], [8.475, 10.618, 6.927], [0.185, 0.745, 7.656], [7.697, 2.324, 9.098]], "Si": [[6.573, 9.212, 9.982], [0.759, 0.32, 0.11], [5.427, 10.765, 1.342], [6.355, 5.244, 4.055], [9.412, 1.704, 1.826], [0.678, 0.923, 6.124]], "Sn": [[6.595, 2.329, 10.813], [9.957, 3.374, 4.928], [6.393, 2.45, 5.438], [1.393, 2.345, 8.557], [6.448, 10.298, 6.243], [4.433, 5.5, 6.127], [2.594, 2.989, 4.45], [0.17, 6.53, 6.965], [2.861, 5.49, 9.662]]}}, "run_times": ["r²SCAN response to a field in our DFT code, 4 runs (97 to 100 atoms): 25 to 32 s each on one H100."]}